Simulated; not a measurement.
{"material": "amorphous Fe₇₃B₁₈Ni₉", "nominal_atomic_percent": {"B": 18.0, "Fe": 73.0, "Ni": 9.0}, "how_its_cells_were_made": "The learned potential PET-OMat-S 1.0 cooled 4 melts of about 100 atoms (starting temperature 2500 to 2800 K) at 69 to 77 K/ps, with its pressure corrected to DFT's, to 45% of their starting temperature, and then to 300 K in a few ps. VASP, in r²SCAN at one k-point, with collinear spin from a ferromagnetic start, then relaxed each glass's atoms and volume at 0 K. So fast a quench leaves more disorder than a real glass has, and the composition may really crystallise or unmix.", "cell": "Number 3 of 4. One cell's values scatter about the glass's.", "atoms_in_the_cell": {"B": 18, "Fe": 73, "Ni": 9}, "structure": {"method": "A learned potential's quench, relaxed in r²SCAN by VASP.", "cubic_cell_side_angstrom": 10.219, "positions_angstrom": {"B": [[4.39, 4.93, 8.41], [4.95, 8.52, 8.68], [0.07, 3.8, 1.97], [5.92, 8.65, 5.21], [2.19, 4.16, 6.25], [8.7, 2.8, 7.69], [7.79, 5.08, 9.27], [4.97, 2.86, 5.19], [2.01, 2.53, 7.09], [6.27, 6.87, 1.63], [6.96, 10.2, 2.74], [6.49, 1.7, 2.73], [9.47, 9.69, 4.8], [0.94, 6.93, 5.18], [4.49, 1.29, 10.19], [0.47, 7.7, 8.32], [1.44, 1.03, 10.21], [8.0, 9.73, 9.8]], "Fe": [[5.7, 9.89, 6.96], [5.6, 5.13, 0.05], [0.95, 6.21, 9.7], [0.56, 7.35, 2.21], [6.36, 3.57, 8.48], [1.29, 5.0, 4.56], [7.31, 7.24, 6.2], [3.9, 1.19, 6.01], [7.85, 9.78, 6.16], [3.46, 9.64, 7.66], [5.87, 2.62, 0.94], [7.61, 8.83, 4.06], [4.78, 6.79, 4.63], [3.13, 7.17, 8.59], [5.83, 0.54, 4.48], [4.38, 6.23, 2.28], [7.12, 8.44, 8.45], [0.33, 1.9, 8.39], [4.4, 2.15, 3.32], [5.82, 4.82, 5.98], [2.12, 2.47, 5.04], [4.05, 3.28, 9.66], [3.68, 4.46, 4.4], [5.91, 10.08, 9.72], [9.41, 7.56, 4.21], [9.84, 4.42, 8.65], [9.34, 9.49, 8.16], [7.93, 4.66, 7.14], [0.17, 3.55, 6.5], [1.33, 9.74, 1.52], [2.77, 0.56, 3.63], [1.27, 8.88, 4.2], [3.49, 5.74, 6.56], [9.29, 5.21, 3.15], [8.44, 3.0, 9.96], [3.26, 5.46, 0.09], [7.08, 6.05, 4.09], [8.3, 7.14, 2.18], [6.16, 3.68, 3.64], [7.7, 1.11, 8.42], [1.26, 3.33, 0.19], [3.47, 9.67, 10.14], [2.74, 1.54, 8.68], [0.14, 1.73, 1.8], [2.37, 7.62, 0.73], [1.01, 5.98, 7.14], [2.24, 4.3, 8.38], [3.96, 3.96, 1.83], [9.71, 0.5, 10.2], [10.05, 3.08, 4.06], [2.95, 1.62, 1.25], [9.33, 1.39, 6.18], [8.2, 1.21, 4.01], [9.34, 5.27, 0.72], [5.12, 1.52, 8.27], [10.04, 8.22, 6.37], [5.65, 8.35, 3.02], [2.53, 6.86, 3.75], [1.36, 9.46, 8.98], [4.09, 3.33, 7.0], [5.09, 0.33, 1.79], [2.29, 7.99, 6.38], [7.1, 8.85, 1.17], [1.42, 0.34, 6.44], [3.41, 8.77, 2.51], [9.3, 9.55, 2.49], [4.89, 7.66, 6.8], [6.67, 2.16, 6.32], [6.13, 6.19, 8.18], [7.75, 1.03, 1.11], [1.96, 3.09, 2.82], [9.61, 8.13, 0.11], [9.36, 5.7, 5.6]], "Ni": [[8.06, 3.68, 4.98], [7.43, 6.75, 10.2], [3.88, 9.15, 5.02], [8.24, 3.07, 2.37], [7.0, 4.99, 1.85], [4.98, 7.73, 0.33], [8.92, 6.7, 8.21], [1.63, 5.27, 1.89], [0.45, 0.85, 4.02]]}}, "density": {"method": "The volume that VASP's r²SCAN gave after the learned potential's quench.", "known_error": "Against 31 measured amorphous metals it was 3% high on average, and its root-mean-square error in a change was 9%.", "g_per_cm3": 7.47}}